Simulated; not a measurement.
{"formula": "Zn4P6N12Se", "space_group": "I-43m", "property": "electronic permittivity and Born charges", "method": {"name": "HSE06 perturbation theory, with the ions held, on the structure from r²SCAN", "program": "dft", "known_error": "In our tests of HSE06 on 19 crystals without moments, the electronic permittivity was typically 2% from the measured one, and at worst 35% too low."}, "notes": ["Those differ slightly, which adds to the error of any difference between the runs, and can by itself fail a check.", "The indices and the reflectance, at normal incidence, hold well below the gap and above the vibrations, and the polarisability is by Clausius and Mossotti's relation.", "Tensors have x along a and y in the plane of a and b, and a Born tensor is that of the atom at its site's listed position, with a row for each direction of the field.", "The structure's stability wasn't tested in HSE06.", "The remaining notes are on the crystal's structure and ground state.", "The gap in r²SCAN is typically 20 to 30% too narrow, by our tests."], "caution": "Some of these results are doubtful; see the notes after them.", "values": {"electronic_permittivity": 4.13, "refractive_index": 2.03, "principal_refractive_indices": [2.032, 2.032, 2.032], "birefringence": 0.0, "reflectance_below_the_gap": 0.116, "electronic_polarisability_Å3_per_formula_unit": 33.9, "electronic_permittivity_tensor": [[4.13, 0, 0], [0, 4.13, 0], [0, 0, 4.13]], "born_charges_e": [{"site": "Zn", "mean": 2.1, "tensor": [[2.1, 0.14, 0.14], [0.14, 2.1, 0.14], [0.14, 0.14, 2.1]]}, {"site": "P", "mean": 3.92, "tensor": [[4.29, 0, 0], [0, 3.74, 0.2], [0, -0.2, 3.74]]}, {"site": "N", "mean": -2.55, "tensor": [[-2.62, 1.03, 0.15], [1.03, -2.62, 0.15], [0.08, 0.08, -2.4]]}, {"site": "Se", "mean": -1.37}]}, "structure": {"cell": {"a": 8.226}, "sites": [["Zn", "8c", 0.1716, 0.1716, 0.1716], ["P", "12d", 0.25, 0.5, 0], ["N", "24g", 0.141, 0.141, 0.4128], ["Se", "2a", 0, 0, 0]], "relaxed_in": "r²SCAN", "starting_structure": "a calculated one from the Open Quantum Materials Database"}, "ground_state": {"method": "r²SCAN", "program": "dft", "energy_above_hull_meV_per_atom": 0, "magnetic_order": "none"}, "notes_on_the_results": {"notes": ["The field's k-mesh was a little too coarse. So HSE06's response is corrected by two thirds of the change that r²SCAN shows from that mesh to a converged one, since HSE06's electronic permittivity changed by about that share in our tests. Uncorrected, the mean electronic permittivity is 4.06."]}, "run_times": {"this_property": ["HSE06 single point (23 atoms, 2×2×2 k-mesh): 13 s on 16 vCPUs (AMD EPYC).", "HSE06 DFPT permittivity and Born charges with their ground state (23 atoms, 2×2×2 k-mesh): 2.0 min on 16 vCPUs (AMD EPYC).", "r²SCAN DFPT permittivity and Born charges with their ground state (23 atoms, 2×2×2 k-mesh): 40 s on 4 vCPUs (AMD EPYC).", "r²SCAN DFPT permittivity and Born charges with their ground state (23 atoms, 32 k-points, further k-points of its own for the field's response): 12 s on 16 vCPUs (AMD EPYC).", "Together these used 42 vCPU-minutes."]}}